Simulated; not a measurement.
{"formula": "C5H9ErN2O8", "space_group": "C222_1", "property": "surface energy and band edges", "of": {"face": "(1 0 0)", "termination": "half a plane of H6C4, with 2 H at 0.23 Å beneath it as cut"}, "method": {"name": "r²SCAN+rVV10 on a slab, with HSE06 for the band edges that are marked so", "program": "our DFT code", "known_error": "In our tests on ten faces, ionisation energies were on average 0.4 eV off in HSE06 and 0.8 in r²SCAN, and up to 1.1 and 1.7 too low (MgO), and seven faces' affinities 0.3 and 0.4 eV off on average, and up to 0.9 and 1.2; the surface energy is untested."}, "notes": ["The band edges are the crystal's own, and leave out the face's states in the gap.", "The cut leaves half of one plane on each side, and a face that ends in a whole plane can have very different values.", "The cut breaks 2.6 C–O (1.25 Å) and 2.6 Er–O (2.37 Å) bonds per nm², besides 2.6 H···O (2.01 Å) hydrogen bonds, for the two new faces together.", "The band edges leave out the 4f levels of Er, which may really lie in the gap and set the ionisation energy or the affinity.", "The slab is bare and stoichiometric. A learned potential (PET-OMat) chose its cut and starting positions, from which r²SCAN+rVV10 relaxed it, with its middle held. A reconstruction may have been missed.", "The remaining notes are on the crystal's structure and ground state.", "Er is calculated as trivalent, with its 4f electrons held in the core, so their moment and levels are left out. Its PAW file is pslibrary's, regenerated with an added f projector that was set by agreement with VASP.", "The gap in r²SCAN+rVV10 is usually too narrow, but the 4f levels that are left out, above all Pr's and Tb's, can really lie inside a wide gap, and make the real one narrower still."], "caution": "Some of these results are doubtful; see the notes after them.", "values": {"surface_energy_J_per_m2": 0.33, "ionisation_energy_eV": 7.25, "electron_affinity_eV": 2.19, "ionisation_energy_hse06_eV": 8.04, "electron_affinity_hse06_eV": 1.7, "gap_at_face_eV": 4.35, "filled_surface_states_above_valence_top_eV": 0.57, "empty_surface_states_below_conduction_bottom_eV": 0.14, "tensile_surface_stress_averaged_over_directions_N_per_m": 0.1, "outer_atoms_move_out_from_slab_middle_A": {"H": {"least": -0.29, "greatest": 0.55}, "C": 0.7}}, "structure": {"cell": {"a": 6.579, "b": 18.25, "c": 8.317}, "sites": [["N", "8c", 0.1413, 0.0603, 0.1664], ["H", "4a", 0.7463, 0, 0], ["H", "4b", 0, 0.1532, 0.25], ["H", "4b", 0, 0.8117, 0.25], ["H", "8c", 0.16, 0.0048, 0.1725], ["H", "8c", 0.2034, 0.2092, 0.4449], ["H", "8c", 0.2388, 0.0913, 0.0997], ["Er", "4b", 0, 0.3567, 0.25], ["C", "4a", 0.5785, 0, 0], ["C", "4b", 0, 0.0935, 0.25], ["C", "4b", 0, 0.872, 0.25], ["C", "8c", 0.2322, 0.2558, 0.5265], ["O", "8c", 0.0128, 0.4492, 0.429], ["O", "8c", 0.1664, 0.0959, 0.727], ["O", "8c", 0.1735, 0.318, 0.4821], ["O", "8c", 0.1777, 0.2566, 0.1567]], "relaxed_in": "r²SCAN+rVV10", "starting_structure": "a measured one from the Crystallography Open Database", "slab": {"atoms": 300, "thickness_A": 19.7, "surface_cell": {"a": 8.32, "b": 18.25, "gamma": 90.0}}}, "ground_state": {"method": "r²SCAN+rVV10", "program": "our DFT code", "energy_above_hull_meV_per_atom": 123, "magnetic_order_without_4f_moments": "none"}, "notes_on_the_results": {"notes": ["Relaxing moves H atoms by up to 2.5 Å, so the values are of a face that has rearranged, and may no longer end as it was cut."]}, "run_times": {"this_property": ["The learned potential PET-OMat, first guess at the structure, which DFT may not use (50 atoms): 23 s on 4 vCPUs (Intel Xeon).", "The learned potential PET-OMat, screening and relaxations of candidate slabs, 6 runs: from 10 s (at most 128 atoms) to 23 min (at most 200 atoms, 8 faces) on 16 vCPUs (AMD EPYC), summing to 53 min.", "Our DFT code, r²SCAN+rVV10 relaxation in a fixed cell, 4 runs (cell with vacuum): from 74 s (100 atoms, 4 k-points, 10 steps) to 3.6 min (150 atoms, 4 k-points, 15 steps) on 16 vCPUs (Intel Xeon), summing to 10 min.", "Our DFT code, r²SCAN+rVV10 single point, 15 runs: from 6 s (50 atoms, 32 k-points) to 17 min (250 atoms, 36 k-points, cell with vacuum) on 16 vCPUs, summing to 55 min.", "Our DFT code, r²SCAN+rVV10 single point with band energies, 3 runs: from 23 s (50 atoms, 36 k-points, bands at 1 k-point) to 5.4 min (300 atoms, 6 k-points, bands at 10 k-points, cell with vacuum) on 16 vCPUs (Intel Xeon), summing to 7.8 min.", "Our DFT code, r²SCAN+rVV10 single point with band energies (50 atoms, 15 k-points, bands at 1 k-point): 28 s on 4 vCPUs (Intel Xeon).", "Our DFT code, HSE06 single point with band energies (50 atoms, 15 k-points, bands at 1 k-point): 3.1 min on 16 vCPUs (Intel Xeon).", "Our DFT code, HSE06 single point (200 atoms, 2 k-points, cell with vacuum): 70 min on 32 vCPUs (Intel Xeon).", "Together these used 72 vCPU-hours.", "These runs were for 4 cuts of its faces together."]}}